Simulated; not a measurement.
{"formula": "Cr2Ru3Rh4", "space_group": "P-1", "property": "orbital make-up of the electronic states", "method": {"name": "r²SCAN, with Löwdin's projections of the states", "program": "our DFT code", "known_error": "In our tests on 61 crystals, our DFT code and VASP agreed within 0.05 eV on a centre and 1 point on a share nine times in ten, but another choice of orbitals often changes a share by 10 to 60% of itself, and typically moves a centre by 0.1 eV, or by 0.3 for an early metal's d and 0.7 for a metal's p."}, "notes": ["Our DFT code projects the states on free atoms' orbitals, made orthogonal by Löwdin's method, and our own script averages over energy, so counts and shares are approximate.", "A shell's centre is the mean energy of the middle 80% of its filled states, over all its element's atoms, and its marks are the means around their 10% and 90% points. Its count includes its share of the bonds, so a formally empty shell has one too.", "Energies are from the Fermi level, and states are counted down to −12 eV, or −17 for Cr 3d. A shell may have gaps between its marks, so its centre is a mean and needn't be a level. Weight in a distant band can pull a mark far out, and the centre too.", "Densities of states are of both spins, and are converged to about 5%, except beside narrow peaks and in dips. Those at the Fermi level are averaged over about 0.1 eV, so beside a steep edge they take in its tail.", "The rest of the states lies in shells that aren't named, such as most elements' outer s, or in no orbital, as between the atoms. Most metals' empty p shells aren't projected on, so their neighbours' counts and shares take in part of that weight.", "The remaining notes are on the crystal's structure and ground state.", "r²SCAN puts the magnetic metals Cr, Fe and Co too low in energy beside many of their compounds, so one that has been made can seem unstable, most of all where that element is among its competing phases.", "r²SCAN can give a metal moments that are too large, or that the real one lacks, and can choose the wrong order."], "values": {"filled_shells": {"Cr 3d": {"electrons_per_atom": 4.9, "centre_eV": -2.23, "lower_mark_eV": -4.8, "upper_mark_eV": -0.6}, "Ru 4d": {"electrons_per_atom": 7.2, "centre_eV": -3.06, "lower_mark_eV": -5.5, "upper_mark_eV": -0.8}, "Rh 4d": {"electrons_per_atom": 8.2, "centre_eV": -3.33, "lower_mark_eV": -5.6, "upper_mark_eV": -1.0}}, "states_at_the_fermi_level_per_eV_per_atom": 0.88, "mean_states_per_eV_per_atom_in_ranges_from_the_fermi_level": {"−1.5 to 0 eV": 1.09, "−0.3 to 0 eV": 0.81, "0 to 0.3 eV": 0.94, "0 to 1.5 eV": 1.05}, "shares_at_the_fermi_level_percent": {"Rh 4d": 40, "Ru 4d": 34, "Cr 3d": 20, "the rest": 7}, "states_at_the_fermi_level_per_eV_per_atom_of_its_element": {"Cr 3d": 0.79, "Ru 4d": 0.89, "Rh 4d": 0.79}}, "structure": {"cell": {"a": 4.651, "b": 6.881, "c": 8.332, "alpha": 71.53, "beta": 73.99, "gamma": 89.79}, "sites": [["Cr", "2i", 0.1713, 0.2545, 0.4981], ["Cr", "2i", 0.2755, 0.0267, 0.2797], ["Ru", "2i", 0.0544, 0.4778, 0.7204], ["Ru", "2i", 0.2694, 0.8624, 0.611], ["Ru", "2i", 0.3879, 0.8054, 0.0549], ["Rh", "2i", 0.0571, 0.2995, 0.0574], ["Rh", "2i", 0.1659, 0.0868, 0.8266], ["Rh", "2i", 0.3853, 0.6411, 0.3889], ["Rh", "2i", 0.4968, 0.4114, 0.1709]], "relaxed_in": "r²SCAN", "starting_structure": "a calculated one from the Alexandria database"}, "ground_state": {"method": "r²SCAN", "program": "our DFT code", "energy_above_hull_meV_per_atom": 70, "magnetic_order": "antiferromagnetic"}, "notes_on_the_results": {"notes": ["Within 1.5 eV of the Fermi level the density of states, per eV and atom and averaged over about 0.1 eV, is highest (1.39) at +0.90 eV. Within 1.5 eV of the Fermi level it is lowest (0.56) at the upper end of that range."]}, "run_times": {"this_property": ["Our DFT code, r²SCAN single point with density of states (36 atoms, 120 k-points, 720-point k-mesh for the density of states, spin-polarised): 22 min on 16 vCPUs (Intel Xeon)."]}}